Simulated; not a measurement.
{"formula": "WMo3Se2S6", "space_group": "P3m1", "property": "Pockels effect", "method": {"name": "r²SCAN perturbation theory for χ⁽²⁾, the Raman tensors and the Born charges, and r²SCAN+rVV10 finite displacements for the vibrations at Γ, in a clamped cell at 0 K and at low optical frequency", "program": "The DFT code, with our own scripts for combining those by Veithen, Gonze and Ghosez's formula", "known_error": "In our tests on three crystals whose gaps in r²SCAN are under 1.5 eV, CdSe's r was 0.9 times the measured one, GaAs's 1.4 times, and CuCl's had the wrong sign."}, "notes": ["r is in Voigt's notation, with x along a and z along c. Symmetry gives the entries that aren't listed, and all change sign in the inverted crystal.", "Each largest value is over all polarisations of the light and directions of the field. The field's sense, which isn't given, is the one that makes r positive, and its parts' signs follow that.", "A field E changes the refractive index n by −n³rE/2.", "The values leave out spin–orbit coupling."], "caution": "The crystal's structure or ground state is in some doubt; see the notes after the results.", "values": {"largest_r_pm_per_V": 0.2, "largest_n3r_pm_per_V": 8.78, "largest_n3r_over_the_permittivity_along_the_field_pm_per_V": 0.71, "of_the_largest_r": {"light_polarised": "along c", "field": "along c", "electrons_part_pm_per_V": 0.19, "ions_part_pm_per_V": 0.01, "clamped_permittivity_along_the_field": 5.97, "vibrations_that_give_most": [{"frequency_cm-1": 422, "part_pm_per_V": -0.01, "kinetic_energy": "100% on S"}, {"frequency_cm-1": 35, "part_pm_per_V": -0.01, "kinetic_energy": "44% on Mo, 30% on S, 16% on W and 11% on Se"}]}, "of_the_largest_n3r": {"light_polarised": "at θ = 82° from z and φ = 30° from x", "field": "at θ = 79° from z and φ = 30° from x", "refractive_index": 3.797, "r_pm_per_V": 0.16, "electrons_part_pm_per_V": 0.17, "ions_part_pm_per_V": -0.01, "vibrations_that_give_most": [{"frequency_cm-1": 379, "part_pm_per_V": 0.03, "kinetic_energy": "60% on S and 40% on Mo"}, {"frequency_cm-1": 379, "part_pm_per_V": -0.03, "kinetic_energy": "60% on S and 40% on Mo"}]}, "of_the_largest_n3r_over_the_permittivity": {"light_polarised": "at θ = 80° from z and φ = 30° from x", "field": "at θ = 35° from z and φ = 30° from x", "refractive_index": 3.763, "r_pm_per_V": 0.12, "electrons_part_pm_per_V": 0.13, "ions_part_pm_per_V": -0.01, "clamped_permittivity_along_the_field": 9.0, "vibrations_that_give_most": [{"frequency_cm-1": 379, "part_pm_per_V": 0.02, "kinetic_energy": "60% on S and 40% on Mo"}, {"frequency_cm-1": 379, "part_pm_per_V": -0.02, "kinetic_energy": "60% on S and 40% on Mo"}]}, "r_pm_per_V": {"r33": -0.2, "r22": 0.14, "r51": -0.06, "r13": -0.03}, "electrons_parts_pm_per_V": {"r33": -0.19, "r22": 0.16, "r51": -0.06, "r13": -0.03}, "ions_parts_pm_per_V": {"r33": -0.01, "r22": -0.01, "r51": 0.0, "r13": 0.0}, "refractive_indices_for_light_polarised": {"across c": 3.845, "along c": 2.437}}, "structure": {"cell": {"a": 3.203, "c": 25.244}, "sites": [["W", "1a", 0, 0, 0], ["Mo", "1a", 0, 0, 0.4912], ["Mo", "1b", "1/3", "2/3", 0.2458], ["Mo", "1b", "1/3", "2/3", 0.7452], ["Se", "1a", 0, 0, 0.6781], ["Se", "1a", 0, 0, 0.8123], ["S", "1a", 0, 0, 0.1846], ["S", "1a", 0, 0, 0.3071], ["S", "1b", "1/3", "2/3", 0.0615], ["S", "1b", "1/3", "2/3", 0.4299], ["S", "1b", "1/3", "2/3", 0.5524], ["S", "1b", "1/3", "2/3", 0.9385]], "relaxed_in": "r²SCAN+rVV10", "starting_structure": "a calculated one from the Alexandria database"}, "ground_state": {"method": "r²SCAN+rVV10", "program": "dft", "energy_above_hull_meV_per_atom": 10, "magnetic_order": "none"}, "notes_on_the_results": {"notes": ["The electrons' response keeps r²SCAN's own gap, which is about 1.1 eV on its k-mesh, though a mesh can miss the band edges. The cell is clamped, as above its acoustic resonances, so the part that a piezoelectric strain adds is left out.", "The remaining notes are on the crystal's structure and ground state.", "At its size, the gap in r²SCAN+rVV10 is typically 20 to 40% too narrow, by our tests, and can be under half the real one."]}, "run_times": {"this_property": ["r²SCAN DFPT Raman tensors and χ⁽²⁾ with their ground state (12 atoms, 49 k-points, 338-point k-mesh for the density and further k-points of its own for the field's response): 4.8 min on 16 vCPUs (Intel Xeon).", "r²SCAN+rVV10 finite-difference Γ-point phonons with their ground state (12 atoms, 144 k-points): 2.5 min on 16 vCPUs (Intel Xeon).", "r²SCAN DFPT permittivity and Born charges with their ground state (12 atoms, 144 k-points, further k-points of its own for the field's response): 51 s on 16 vCPUs (Intel Xeon).", "Together these used 2.2 vCPU-hours."]}}